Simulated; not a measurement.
{"formula": "Ga8As7P", "space_group": "F-43m", "property": "Seebeck coefficient against doping and temperature", "of": {"carriers": "holes"}, "method": {"name": "Boltzmann equation at a constant relaxation time, on HSE06's bands with spin–orbit coupling, as our own script fitted them to its levels and r²SCAN's", "program": "The DFT code and BoltzTraP2 26.3.1"}, "notes": ["BoltzTraP2 interpolated the bands from 62 k-points that symmetry leaves distinct, and misses further points near the edges by about 2 meV.", "Each mass is that of one parabolic band with as many holes and the same conductivity or Seebeck coefficient.", "While one sign of carrier conducts, the coefficient depends on how the relaxation time changes with energy, and not on its length. The second set of values has scattering in proportion to the density of states, which in doped crystals missed measurements by more, nearly always falling short, and sometimes had the wrong sign.", "Doping only moves the Fermi level in the static crystal's bands, which is crude at 10²¹ per cm³. Phonon drag and polarons are left out, and whether the crystal can be so doped or so heated isn't calculated.", "The remaining notes are on the crystal's structure and ground state.", "The gap in r²SCAN is typically 20 to 30% too narrow, by our tests."], "caution": "Some of these results are doubtful; see the notes after them.", "structure": {"cell": {"a": 11.278}, "sites": [["Ga", "16e", 0.1251, 0.1251, 0.1251], ["Ga", "16e", 0.6227, 0.6227, 0.6227], ["As", "4a", 0, 0, 0], ["As", "24g", -0.0001, 0.25, 0.25], ["P", "4b", 0.5, 0.5, 0.5]], "relaxed_in": "r²SCAN", "starting_structure": "an ordered model of a disordered alloy, made by putting other elements into a structure from the Materials Project or the Crystallography Open Database and relaxing it with the learned potential PET-OMat"}, "values": {"net_doping_per_cm3": [1e+18, 1e+19, 1e+20, 1e+21], "seebeck_coefficient_microvolt_per_K": {"300 K": [433, 242, 97, 39], "600 K": [546, 350, 177, 74], "900 K": [619, 422, 238, 101]}, "seebeck_coefficient_with_scattering_by_density_of_states_microvolt_per_K": {"300 K": [369, 182, 49, 19], "600 K": [468, 274, 107, 38], "900 K": [532, 336, 157, 55]}, "conductivity_over_relaxation_time_1e18_per_ohm_m_s": {"300 K": [0.071, 0.7, 6.3, 56], "600 K": [0.065, 0.64, 6.1, 56], "900 K": [0.061, 0.61, 5.9, 56]}, "undoped_seebeck_coefficient_microvolt_per_K": {"900 K": -457}, "undoped_seebeck_coefficient_with_scattering_by_density_of_states_microvolt_per_K": {"900 K": -760}, "undoped_conductivity_over_relaxation_time_1e18_per_ohm_m_s": {"900 K": 0.00071}, "undoped_carriers_of_each_sign_per_cm3": {"900 K": 2700000000000000.0}, "fermi_level_below_the_valence_band_top_eV": {"300 K": [-0.06, 0.0, 0.11, 0.39], "600 K": [-0.19, -0.07, 0.08, 0.38], "900 K": [-0.34, -0.16, 0.04, 0.36]}, "conductivity_mass_in_electron_masses": {"300 K": [0.4, 0.4, 0.45, 0.5], "600 K": [0.44, 0.44, 0.46, 0.5], "900 K": [0.46, 0.46, 0.47, 0.5]}, "seebeck_mass_in_electron_masses": {"300 K": [0.62, 0.64, 0.75, 1.3], "600 K": [0.75, 0.76, 0.85, 1.3], "900 K": [0.88, 0.89, 0.95, 1.2]}, "highest_power_factor_over_relaxation_time_1e10_W_per_m_K2_s": {"300 K": 8.5, "600 K": 31, "900 K": 57}, "doping_at_that_power_factor_per_cm3": {"300 K": 1e+21, "600 K": 1e+21, "900 K": 9e+20}, "seebeck_coefficient_at_that_power_factor_microvolt_per_K": {"300 K": 39, "600 K": 74, "900 K": 105}, "with_a_coefficient_of_at_least_100_microvolt_per_K": {"highest_power_factor_over_relaxation_time_1e10_W_per_m_K2_s": {"300 K": 5.9, "600 K": 27}, "doping_at_that_power_factor_per_cm3": {"300 K": 9e+19, "600 K": 5e+20}, "seebeck_coefficient_at_that_power_factor_microvolt_per_K": {"300 K": 100, "600 K": 101}}, "gap_of_these_bands_eV": 1.39}, "ground_state": {"method": "r²SCAN", "program": "dft", "energy_above_hull_meV_per_atom": 3, "magnetic_order": "none"}, "notes_on_the_results": {"notes": ["The bands are r²SCAN's, corrected by a fit to HSE06's own levels at 33 k-points. Near the edges the fit misses a point that is left out of it by about 4 meV, on average.", "The bands have a gap of 1.39 eV, against a gap of 1.01 eV in r²SCAN with spin–orbit coupling.", "Within 0.3 eV of their top, the valence bands have maxima at Γ (one valley, shared by 2 bands).", "The undoped values hang on the gap, and the coefficient above all on the assumption that electrons and holes have the same relaxation time. At 900 K they hold only for a perfect crystal, since a real one's defects can outnumber so few carriers. At 300 and 600 K the gap is too wide for the sums to give them.", "The highest power factor is sought among the dopings of 10¹⁷ to 10²¹ per cm³ that give the coefficient the carriers' own sign, and leave the Fermi level within 0.5 eV of the gap. At 300 and 600 K it is still rising at one of those limits. At 300 and 600 K its coefficient is under 100 μV/K in size, so the carriers' own conduction of heat would leave a poor thermoelectric."], "on_the_method": {"known_error": "In our only tests with gaps over 1 eV in r²SCAN, on three oxides and TiCoSb, whose gaps reach 2.2 eV, it fell short of all 14 measured coefficients, typically by a third."}}, "run_times": {"this_property": ["r²SCAN+SOC single point with band energies, 5 runs (16 atoms, 3×3×3 k-mesh): from 12 s (bands at 3 k-points) to 46 s (bands at 40 k-points) on 16 vCPUs (AMD EPYC), summing to 2.1 min.", "Gaussian-process model of a hybrid's correction to the bands, 3 runs: 1 to 2 s each on 4 vCPUs (AMD EPYC), summing to 5 s.", "HSE06+SOC single point with band energies, 5 runs (16 atoms, 16 k-points, bands at 6 k-points, light settings): 2.4 to 3.6 min each on 32 vCPUs (AMD EPYC), summing to 14 min.", "BoltzTraP2, band interpolation and Boltzmann transport (16 atoms, 32 bands, 62 irreducible k-points): 8 s on 4 vCPUs (AMD EPYC).", "BoltzTraP2, band interpolation and search for valleys (16 atoms, 32 bands, 62 irreducible k-points): 11 s on 4 vCPUs (AMD EPYC).", "Together these used 8.1 vCPU-hours."]}}